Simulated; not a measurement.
{"formula": "Cu6CoF12", "space_group": "P-1", "property": "relaxed structure and formation energy", "method": {"name": "r²SCAN+U (U = 3 eV on Cu and 2.3 eV on Co)", "program": "dft", "known_error": "On oxides, oxysalts and halides of mono- and divalent Cu in our tests, each left out of the fit of its elements' energies, it missed measured formation enthalpies by 0.02 eV per atom on average. Its competing phases and elements may have used one too. Put on one zero, their energies agreed within 0.13 meV per atom in nine of ten, but about one magnetic run in fifty ended in another state."}, "notes": ["A learned potential took the relaxation's first steps, and DFT finished it. No distortion of lower symmetry was looked for, except any that an order of spins or orbitals brings, so the crystal may be unstable against one.", "The hull is built from a list of measured and predicted phases of these elements, in the same method. Most of those were relaxed by a learned potential and then loosely by DFT, which in a few left the potential's cell as it was.", "The energies of the metals with a U, and of O₂, F₂ and Cl₂, each have a shift that is fitted to measured formation enthalpies.", "In our tests on fluorides of Cr and Co, the method favoured the metal's higher valence by about 0.2 eV per metal atom, which bears on the energy above the hull.", "The states at the Fermi level are averaged over about 0.1 eV.", "A label such as Cu1 counts that element's sites, in the structure's order.", "The formation energy is relative to Cu's fitted energy, Co's fitted energy and F₂'s fitted energy.", "Our list of phases has no other structure of this formula, so none was compared.", "r²SCAN+U can choose the wrong magnetic order, or give one to a crystal that really has none."], "caution": "Some of these results are doubtful; see the notes after them.", "values": {"formation_energy_eV_per_atom": -1.774, "energy_above_hull_meV_per_atom": 82, "band_gap_eV": 0.0, "states_at_fermi_level_per_eV_per_atom": 0.36, "unenhanced_sommerfeld_coefficient_mJ_per_K2_per_mol_of_atoms": 0.86, "density_g_per_cm3": 5.02, "volume_Å3_per_atom": 11.64, "magnetic_order": "ferrimagnetic", "kind_of_order_is_decided_in_this_method": false, "net_moment_μB_per_formula_unit": 1.0, "dimensions_of_bonding": 3, "is_polar": false, "nearest_neighbours_Å": {"Cu–F": 1.91, "Co–F": 2.0}, "neighbours": {"Cu1": "6 F (4 at 1.94 to 2.05 and 2 at 2.33 to 2.41 Å)", "Cu2": "5 F (4 at 1.91 to 1.99 and 1 at 2.66 Å) [CuF₄ square, angles 83 to 96°; 2 more F at 2.88 to 2.89 Å]", "Cu3": "7 F (5 at 1.99 to 2.14 and 2 at 2.59 to 2.74 Å)", "Co": "6 F (2 at 2.00, 2 at 2.04 and 2 at 2.05 Å) [CoF₆ octahedron, angles 86 to 94°]", "F1": "2 Cu at 1.98 and 2.05 Å and 1 Co at 2.04 Å", "F2": "4 Cu (2 at 1.94 to 1.99 and 2 at 2.33 to 2.59 Å, the nearest two 129° apart)", "F3": "2 Cu at 1.91 and 2.41 Å and 1 Co at 2.00 Å", "F4": "3 Cu (1 at 1.94, 1 at 2.13 and 1 at 2.74 Å) and 1 Co at 2.05 Å", "F5": "3 Cu (2 at 1.99 and 1 at 2.05 Å)", "F6": "4 Cu (3 at 1.94 to 2.14 and 1 at 2.66 Å)"}, "shortest_distances_of_other_pairs_Å": {"Cu–Cu": 3.09, "Cu–Co": 3.29}, "lowest_mixture_of_other_formulas": [{"formula": "CuF2", "space_group": "P2_1/c", "share_of_atoms": 0.789, "formation_energy_eV_per_atom": -1.878, "structure_is_from": "the Materials Project"}, {"formula": "CoF2", "space_group": "P4_2/mnm", "share_of_atoms": 0.158, "formation_energy_eV_per_atom": -2.363, "structure_is_from": "the Materials Project"}, {"formula": "Cu", "share_of_atoms": 0.053}], "energy_above_that_mixture_meV_per_atom": 82}, "structure": {"cell": {"a": 6.073, "b": 6.076, "c": 6.303, "alpha": 99.45, "beta": 101.17, "gamma": 98.39}, "sites": [["Cu", "2i", 0.1526, 0.5803, 0.3263], ["Cu", "2i", 0.268, 0.084, 0.6052], ["Cu", "2i", 0.3874, 0.6767, 0.8882], ["Co", "1a", 0, 0, 0], ["F", "2i", 0.0495, 0.6813, 0.8852], ["F", "2i", 0.1312, 0.3507, 0.5862], ["F", "2i", 0.1765, 0.9716, 0.2935], ["F", "2i", 0.3042, 0.111, 0.9214], ["F", "2i", 0.3627, 0.7846, 0.604], ["F", "2i", 0.4031, 0.5696, 0.1767]], "relaxed_in": "r²SCAN+U (U = 3 eV on Cu and 2.3 eV on Co)", "before_relaxation": {"source": "a calculated one from the Alexandria database", "space_group": "P-1", "cell": {"a": 6.137, "b": 6.234, "c": 6.362, "alpha": 99.67, "beta": 101.52, "gamma": 97.54}, "sites": [["Cu", "2i", 0.1541, 0.5686, 0.3295], ["Cu", "2i", 0.2541, 0.0733, 0.6004], ["Cu", "2i", 0.3862, 0.6747, 0.8895], ["Co", "1a", 0, 0, 0], ["F", "2i", 0.053, 0.6858, 0.8845], ["F", "2i", 0.1289, 0.346, 0.5849], ["F", "2i", 0.1858, 0.9728, 0.288], ["F", "2i", 0.3013, 0.1116, 0.9173], ["F", "2i", 0.3548, 0.7759, 0.6043], ["F", "2i", 0.3978, 0.5559, 0.1692]]}}, "notes_on_the_results": {"notes": ["The lowest calculated mixture of competing phases rests on the fitted energy of Cu, with which that metal's compounds are usually off by 0.1 eV for each of its atoms, and seldom by over 0.3. Alloys and other metal-rich compounds of Cu are left out in r²SCAN+U, and one of them might lower the mixture.", "The magnetic order is undecided, since the lowest states are too close to rank with confidence.", "Occupations of the d shells' natural orbitals, out of 1 for each spin, with U = 2.3 eV on Co and 3 eV on Cu: Cu1, majority 1.00 × 3, 0.99 × 2 and minority 1.00 × 3, 0.99, 0.44; Cu2, majority 1.00 × 3, 0.99, 0.98 and minority 1.00 × 3, 0.98, 0.41; Cu3, majority 1.00 × 4, 0.99 and minority 1.00 × 3, 0.99, 0.55; Co, majority 1.00 × 3, 0.99 × 2 and minority 1.00 × 2, 0.09, 0.08, 0.03.", "The electrons with a U may settle in several states, and this is the lowest that a search found in this cell.", "Its Fermi level lies about 0.3 eV above a gap of about 1.4 eV, with 2 electrons between them for every 19 atoms.", "The crystal comes out as a metal with its U, which suits insulators: a U favours moments, and an order of charges or orbitals that would open a gap can be missed."]}, "run_times": {"relaxation_and_ground_state": ["The learned potential PET-OMat, first guess at the structure, which DFT may not use (19 atoms): 12 s on 4 vCPUs (AMD EPYC).", "r²SCAN+U single point, 59 runs: from 14 s (19 atoms, 144 k-points, light settings) to 4.0 min (38 atoms, 240 k-points, spin-polarised) on 16 vCPUs (AMD EPYC), summing to 46 min.", "r²SCAN+U single point, 2 runs (19 atoms, 3×3×3 k-mesh, spin-polarised, light settings): 14 to 18 s each on 4 vCPUs (AMD EPYC).", "r²SCAN+U search for the lowest filling of the orbitals, 2 runs (19 atoms, 18 k-points, spin-polarised, light settings): 50 s to 6.4 min each on 4 vCPUs (AMD EPYC).", "r²SCAN+U relaxation, 2 runs (spin-polarised): 2.0 min (19 atoms, 200 k-points, 8 steps) and 9.0 min (38 atoms, 240 k-points, 10 steps) on 16 vCPUs (AMD EPYC).", "r²SCAN+U single point with band energies, 2 runs (19 atoms, 480 k-points, spin-polarised): 77 s (bands at 45 k-points) and 2.0 min (bands at 538 k-points) on 16 vCPUs (AMD EPYC).", "Together these used 17 vCPU-hours."]}}